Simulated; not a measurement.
{"material": "amorphous SiO₂/largely crystalline HfO₂ with an oxide layer of Te, at 10.9×10¹⁴ cations/cm²", "family": "thinner and thicker dipole layers between amorphous silica and largely crystalline hafnia", "design": {"dopant": "Te", "codopant": null, "share": 50, "cations": 12}, "added_cations_1e14_per_cm2": {"Te": 10.88}, "method": "Learned potentials made this structure. NEP89 quenched the two films, and PET-MAD relaxed them, and then, with every mass set to 25 u, melted the middle of the stack at 5000 K, held it at 3200 K for 4.5 ps, cooled it to 1400 K in 9 ps and then to 100 K, and relaxed it. r²SCAN at 500 eV (PAW, Γ point, dipole correction) then relaxed it for up to 12 steps, towards 0.12 eV/Å. Atoms tagged 0 stayed where the potentials put them, and those tagged 2 moved as one body. The undoped stacks' and crystalline oxides' values were calculated beforehand in the DFT code, with the same PAW files. A threshold shift is the vacuum step of a blank, which is the same stack with a layer of HfO₂, less this stack's. The blank's layer has as many cations as this one. What HSE06 adds to the blank is taken from a blank with eight. No cell was tested for whether bonds still join the silica to the hafnia.", "check_against_measurements": "At this dose the method failed its check. With La, Al and Y, mean shifts from the blank were 0.37 V off, where predicting no shift gives 0.29, though the three came out in the measured order. From the stack with no layer, which wasn't the check's zero, they were 0.20 V off. The measured values were interpolated or scaled from other doses, and the other elements and quantities are unchecked at this one. No measured shift was compared for Te.", "limits": "There is no silicon channel, gate metal or fixed charge, and the layer was put at the interface by hand. The potentials have no explicit long-range electrostatics. PET-MAD's energies favour large dipoles more than r²SCAN's do, so it probably exaggerates differences between layers. The slab's free faces can set its gap. The melt's height is fixed by an assumed volume for each oxide, which the added thickness mostly repeats.", "note": "This is one small glass. Its step scatters from glass to glass by 0.6 to 1.2 V, depending on the layer, so only the mean of many is a prediction. A state's shares are as the DFT code divides it among the atoms, and another division would give other shares.", "zero_of_the_shifts": "The blank only adds HfO₂ to HfO₂, which should shift nothing, yet its vacuum step lies 0.41 ± 0.05 V from that of the stack with no layer, for an unknown cause. So the zero of these shifts is unsure by about that much, and those from the blank were mostly more negative than the measured ones.", "threshold_shift_of_all_cells_V": {"mean": -0.941, "standard_error": 0.08, "cells": 128, "mean_from_the_stack_with_no_layer": -0.531}, "r2SCAN": {"vacuum_step_hafnia_less_silica_eV": -1.192, "slab_gap_eV": 3.032, "highest_filled_state_shares": {"O": 0.95, "Si": 0.0, "Hf": 0.05, "Te": 0.0}, "lowest_empty_state_shares": {"O": 0.44, "Si": 0.0, "Hf": 0.03, "Te": 0.53}, "threshold_shift_V": 0.046, "largest_force_left_eV_per_angstrom": 0.276, "dopants": {"Te": {"effective_coordination_number": 3.19, "oxygen_bond_angstrom": 1.91, "share_of_its_oxygens_on_Si": 0.03, "share_of_its_oxygens_on_Hf": 0.73}}, "Si_O_Si_bridges": 48, "oxygens_on_one_Si": 1, "O_O_bonds": 0}, "structure_from_the_learned_potentials": {"cell_angstrom": [10.5, 10.5, 32.0], "elements": "O Si Si O O Si Si O O Si O O Si O O O O O Si O O O O O O O O O Si O O Si O O O Si Si O O O Si O O O Si O O Si O O Si Si Si O Si O O O O Si O O Si Si Si O Si Si O O O O O O Hf O Hf Hf O O O O Hf Hf O Hf O O O O O O Hf Hf O O Hf Hf O O Hf O O Hf Hf O O O O Hf Hf O O Hf O O Hf O O O O O Hf O O Hf O Hf O Hf O O O O Hf O O O Hf O O O O Hf O Te Te O O O Te O O O O O O Te Te O Te O Te O O O O O O O Te O Te O Te O Te Te O O", "tags": "011101000001011010001111010101010000000011110111101000111001010111011001112211222121221112221211221122122221111211211122121212111222221211221121111111111111111111111111111111111111", "positions_angstrom": [[0.079, 10.281, 7.781], [7.458, 2.83, 11.982], [6.999, 5.566, 10.81], [1.159, 3.618, 9.93], [1.404, 2.57, 7.578], [6.511, 3.2, 9.2], [5.028, 10.358, 7.146], [2.867, 2.865, 5.467], [10.083, 4.404, 7.801], [9.795, 4.608, 6.19], [2.537, 8.238, 8.55], [7.519, 2.545, 10.271], [1.362, 2.436, 5.956], [0.79, 7.58, 12.512], [4.464, 0.414, 11.077], [9.0, 10.304, 5.622], [7.788, 6.885, 10.288], [5.268, 10.115, 8.725], [1.043, 3.939, 8.377], [8.203, 4.44, 5.838], [8.628, 9.164, 9.257], [5.704, 6.187, 11.6], [0.659, 2.317, 12.076], [0.629, 8.91, 10.25], [4.459, 1.349, 6.842], [0.17, 10.334, 12.382], [0.972, 0.906, 5.566], [4.406, 8.244, 10.428], [0.024, 10.211, 6.144], [9.434, 9.053, 15.199], [4.045, 9.175, 6.613], [4.61, 2.06, 11.08], [6.815, 3.069, 7.622], [0.403, 8.743, 5.623], [2.076, 5.134, 7.983], [9.358, 0.05, 8.834], [3.682, 5.298, 8.204], [0.218, 3.483, 5.429], [10.279, 6.094, 5.74], [7.656, 1.917, 5.503], [4.336, 6.702, 10.924], [8.953, 8.558, 11.809], [7.729, 4.516, 11.804], [3.195, 2.796, 11.501], [0.621, 7.326, 6.363], [3.917, 5.614, 9.783], [3.564, 10.321, 16.912], [5.165, 9.672, 10.274], [6.63, 9.338, 10.893], [2.228, 7.192, 6.152], [0.04, 8.842, 11.779], [4.264, 2.882, 6.314], [7.805, 0.562, 6.368], [8.265, 0.832, 7.913], [10.057, 1.191, 11.683], [5.05, 2.55, 9.602], [6.509, 4.808, 9.47], [6.435, 10.212, 6.363], [4.238, 3.925, 7.571], [1.633, 6.381, 11.774], [4.31, 6.599, 7.451], [1.259, 6.481, 10.199], [3.308, 7.849, 7.161], [1.672, 3.375, 11.43], [1.136, 7.775, 9.208], [9.91, 0.908, 10.084], [7.058, 3.302, 6.051], [7.952, 8.471, 10.545], [3.191, 6.669, 12.066], [5.545, 3.432, 5.434], [0.199, 7.421, 7.947], [3.458, 2.312, 18.35], [0.784, 9.976, 17.089], [0.175, 7.559, 17.579], [4.203, 3.804, 25.045], [0.321, 3.807, 26.52], [0.313, 8.962, 22.533], [5.631, 9.046, 22.376], [5.618, 5.559, 24.562], [3.088, 5.554, 24.757], [2.763, 0.302, 26.568], [2.654, 7.38, 16.03], [6.866, 2.053, 26.146], [0.228, 5.509, 22.386], [8.34, 5.554, 24.757], [6.867, 9.052, 26.146], [1.086, 1.717, 21.332], [9.434, 0.258, 19.626], [5.493, 6.35, 17.122], [8.012, 7.302, 26.569], [5.572, 3.807, 26.517], [5.616, 2.057, 24.56], [5.757, 5.711, 22.371], [1.618, 9.051, 26.147], [1.41, 4.817, 12.226], [6.772, 4.026, 21.866], [1.617, 5.553, 26.148], [4.204, 7.304, 25.046], [1.552, 7.201, 22.498], [10.252, 4.538, 16.792], [1.617, 2.053, 26.145], [0.321, 0.306, 26.519], [1.853, 4.253, 22.79], [9.454, 3.804, 25.045], [9.453, 7.305, 25.046], [0.321, 7.308, 26.522], [0.366, 2.058, 24.562], [9.299, 5.712, 20.835], [7.529, 3.014, 13.793], [0.215, 9.174, 18.904], [8.252, 7.471, 21.185], [3.09, 9.053, 24.757], [4.363, 7.39, 22.899], [7.656, 4.51, 19.998], [8.013, 0.302, 26.568], [4.44, 3.779, 22.815], [1.924, 1.22, 17.248], [6.619, 9.023, 15.748], [2.762, 7.3, 26.57], [3.089, 2.055, 24.756], [9.546, 7.293, 22.923], [8.339, 9.054, 24.757], [5.878, 2.123, 22.372], [2.763, 3.803, 26.571], [10.073, 8.474, 20.742], [9.453, 0.304, 25.044], [7.638, 1.447, 22.111], [0.75, 8.413, 15.715], [9.83, 0.181, 22.85], [4.202, 0.304, 25.044], [5.571, 0.308, 26.518], [0.368, 5.558, 24.563], [8.339, 2.055, 24.756], [5.57, 7.307, 26.521], [3.039, 7.509, 21.207], [0.368, 9.057, 24.561], [2.083, 9.556, 21.73], [5.967, 3.808, 18.973], [6.868, 5.553, 26.147], [5.618, 9.057, 24.562], [5.188, 1.776, 20.492], [4.436, 8.848, 20.792], [8.013, 3.803, 26.57], [9.527, 2.029, 21.826], [4.039, 5.657, 21.088], [7.959, 10.234, 15.458], [0.884, 6.037, 18.788], [1.808, 0.028, 19.22], [6.706, 6.267, 20.569], [6.916, 7.372, 22.756], [2.562, 0.68, 20.842], [8.644, 1.677, 12.259], [1.527, 5.297, 20.602], [0.165, 1.93, 16.108], [5.783, 2.488, 12.132], [7.267, 9.339, 21.125], [2.591, 5.433, 18.039], [7.681, 10.138, 19.245], [7.336, 6.538, 16.873], [8.297, 0.258, 17.29], [3.432, 5.748, 16.32], [8.927, 2.974, 20.128], [3.591, 0.011, 15.048], [2.034, 9.527, 14.601], [4.792, 0.355, 22.862], [8.336, 8.393, 18.908], [1.766, 7.65, 19.483], [8.059, 5.391, 18.203], [0.824, 2.573, 18.486], [2.112, 4.627, 15.261], [2.992, 4.022, 21.364], [6.063, 2.68, 16.187], [5.325, 2.106, 18.569], [9.659, 3.77, 22.855], [0.24, 4.715, 14.923], [7.514, 5.154, 15.463], [6.195, 3.863, 14.777], [9.724, 2.735, 17.525], [0.091, 6.551, 14.974], [2.699, 1.656, 15.351]]}, "structure_after_r2SCAN": {"cell_angstrom": [10.5, 10.5, 32.0], "elements": "O Si Si O O Si Si O O Si O O Si O O O O O Si O O O O O O O O O Si O O Si O O O Si Si O O O Si O O O Si O O Si O O Si Si Si O Si O O O O Si O O Si Si Si O Si Si O O O O O O Hf O Hf Hf O O O O Hf Hf O Hf O O O O O O Hf Hf O O Hf Hf O O Hf O O Hf Hf O O O O Hf Hf O O Hf O O Hf O O O O O Hf O O Hf O Hf O Hf O O O O Hf O O O Hf O O O O Hf O Te Te O O O Te O O O O O O Te Te O Te O Te O O O O O O O Te O Te O Te O Te Te O O", "tags": "011101000001011010001111010101010000000011110111101000111001010111011001112211222121221112221211221122122221111211211122121212111222221211221121111111111111111111111111111111111111", "positions_angstrom": [[0.079, 10.281, 7.781], [7.48, 2.831, 11.978], [6.996, 5.559, 10.82], [1.152, 3.61, 9.925], [1.404, 2.57, 7.578], [6.533, 3.19, 9.202], [5.028, 10.358, 7.146], [2.867, 2.865, 5.467], [10.083, 4.404, 7.801], [9.795, 4.608, 6.19], [2.537, 8.238, 8.55], [7.547, 2.537, 10.269], [1.362, 2.436, 5.956], [0.743, 7.533, 12.515], [4.44, 0.384, 11.066], [9.0, 10.304, 5.622], [7.769, 6.886, 10.296], [5.268, 10.115, 8.725], [1.043, 3.939, 8.377], [8.203, 4.44, 5.838], [8.632, 9.158, 9.251], [5.688, 6.147, 11.607], [0.724, 2.275, 12.056], [0.628, 8.888, 10.265], [4.459, 1.349, 6.842], [0.168, 10.315, 12.394], [0.972, 0.906, 5.566], [4.425, 8.221, 10.413], [0.024, 10.211, 6.144], [9.376, 8.581, 14.843], [4.045, 9.175, 6.613], [4.622, 2.021, 11.044], [6.815, 3.069, 7.622], [0.403, 8.743, 5.623], [2.076, 5.134, 7.983], [9.358, 0.05, 8.834], [3.682, 5.298, 8.204], [0.218, 3.483, 5.429], [10.279, 6.094, 5.74], [7.656, 1.917, 5.503], [4.332, 6.688, 10.928], [8.934, 8.576, 11.807], [7.744, 4.507, 11.794], [3.231, 2.79, 11.459], [0.621, 7.326, 6.363], [3.908, 5.602, 9.785], [3.406, 10.115, 16.821], [5.165, 9.654, 10.265], [6.632, 9.351, 10.889], [2.228, 7.192, 6.152], [0.03, 8.822, 11.789], [4.264, 2.882, 6.314], [7.805, 0.562, 6.368], [8.265, 0.832, 7.913], [10.087, 1.18, 11.688], [5.082, 2.511, 9.577], [6.512, 4.795, 9.479], [6.435, 10.212, 6.363], [4.238, 3.925, 7.571], [1.624, 6.36, 11.778], [4.31, 6.599, 7.451], [1.261, 6.464, 10.2], [3.308, 7.849, 7.161], [1.706, 3.356, 11.406], [1.139, 7.762, 9.213], [9.912, 0.893, 10.093], [7.058, 3.302, 6.051], [7.945, 8.472, 10.536], [3.177, 6.693, 12.061], [5.545, 3.432, 5.434], [0.199, 7.421, 7.947], [3.19, 2.14, 18.145], [0.636, 9.693, 16.835], [-0.11, 7.324, 17.392], [3.896, 3.864, 24.866], [0.014, 3.867, 26.341], [-0.021, 9.002, 22.342], [5.351, 9.131, 22.151], [5.312, 5.619, 24.384], [2.782, 5.614, 24.578], [2.456, 0.363, 26.389], [2.512, 7.039, 16.146], [6.56, 2.113, 25.967], [-0.1, 5.542, 22.204], [8.033, 5.615, 24.579], [6.561, 9.113, 25.967], [0.667, 1.676, 21.107], [8.998, 0.112, 18.962], [5.139, 6.549, 17.273], [7.705, 7.363, 26.39], [5.265, 3.867, 26.339], [5.309, 2.117, 24.381], [5.433, 5.768, 22.175], [1.311, 9.112, 25.968], [1.472, 4.784, 12.219], [6.443, 4.05, 21.716], [1.311, 5.613, 25.969], [3.897, 7.365, 24.868], [1.213, 7.221, 22.26], [9.724, 4.181, 16.483], [1.31, 2.114, 25.967], [0.015, 0.367, 26.34], [1.534, 4.296, 22.663], [9.148, 3.864, 24.867], [9.147, 7.366, 24.867], [0.014, 7.369, 26.343], [0.06, 2.118, 24.383], [8.986, 5.737, 20.597], [7.437, 3.032, 13.788], [-0.132, 8.978, 18.612], [7.938, 7.494, 20.958], [2.783, 9.113, 24.579], [4.062, 7.483, 22.699], [7.343, 4.473, 19.838], [7.706, 0.363, 26.389], [4.116, 3.82, 22.653], [1.693, 0.99, 17.025], [6.501, 8.356, 14.944], [2.455, 7.361, 26.391], [2.782, 2.116, 24.578], [9.222, 7.338, 22.715], [8.032, 9.115, 24.579], [5.558, 2.151, 22.23], [2.457, 3.863, 26.392], [9.738, 8.605, 20.54], [9.146, 0.365, 24.866], [7.292, 1.426, 21.992], [0.668, 8.01, 15.546], [9.495, 0.213, 22.686], [3.896, 0.365, 24.866], [5.264, 0.368, 26.339], [0.062, 5.619, 24.384], [8.033, 2.115, 24.577], [5.264, 7.368, 26.342], [2.748, 7.612, 21.05], [0.061, 9.118, 24.383], [1.767, 9.593, 21.571], [5.581, 3.779, 18.818], [6.561, 5.613, 25.968], [5.311, 9.117, 24.384], [4.858, 1.764, 20.358], [4.126, 8.944, 20.595], [7.707, 3.863, 26.391], [9.169, 2.071, 21.75], [3.631, 5.698, 20.969], [7.801, 9.637, 14.88], [0.778, 5.809, 18.599], [1.434, -0.109, 19.036], [6.382, 6.242, 20.386], [6.598, 7.431, 22.532], [2.154, 0.687, 20.593], [8.695, 1.72, 12.276], [1.084, 5.098, 20.424], [-0.096, 1.609, 15.914], [5.803, 2.421, 12.098], [6.92, 9.339, 20.767], [2.669, 5.348, 18.252], [7.285, 9.857, 18.733], [6.974, 6.44, 16.739], [7.84, -0.396, 16.732], [3.481, 5.532, 16.519], [8.576, 2.911, 20.008], [3.481, -0.304, 14.954], [2.046, 9.089, 14.478], [4.465, 0.396, 22.693], [8.027, 8.115, 18.713], [1.411, 7.481, 19.353], [7.676, 5.21, 17.974], [0.55, 2.394, 18.23], [1.954, 4.205, 15.77], [2.672, 4.024, 21.251], [5.847, 2.487, 16.062], [5.042, 2.036, 18.464], [9.304, 3.849, 22.69], [0.302, 4.275, 14.874], [6.71, 5.184, 15.311], [5.862, 3.594, 14.6], [9.435, 2.424, 17.302], [0.165, 6.113, 14.812], [2.463, 1.281, 15.12]]}, "run_times": ["melt and quench of 2 cells with the learned potential PET-MAD, 64 runs (180 atoms): 2,871 to 10,060 s each on 4 vCPUs (AMD EPYC, Intel Xeon).", "r²SCAN relaxation, 128 runs (180 atoms): 181 to 1,734 s each on 16 vCPUs (AMD EPYC, Intel Xeon).", "HSE06 single point, 4 runs (180 atoms): 1,315 to 2,470 s each on 16 vCPUs (Intel Xeon)."]}